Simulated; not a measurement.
{"property": "capture of carriers at a defect's level", "host": "wurtzite AlN", "formula": "AlN", "space_group": "P6_3mc", "defect": "O on a site of N next to an interstitial N", "symbol": "O_N–N_i", "level": "(-1/-2)", "method": "Every value is calculated by DFT, and not measured, in our plane-wave PAW DFT code. Each is under its method's name: the screened hybrid HSE06; DD-r²SCAN, which is r²SCAN with a share of 1/ε∞ = 0.236 of unscreened exact exchange; the middle-range hybrid HISS; or plain r²SCAN, whose gap is too narrow. The cell has 160 sites, on r²SCAN's lattice, with one mean-value k-point and smooth cutoffs centred on 510 eV (HSE06 and HISS) and 540 eV (DD-r²SCAN and r²SCAN). Each charge's start came from a search of many sites, shapes and spins in r²SCAN and HSE06, on an earlier build, or from further HSE06 relaxations that bettered it. HSE06 relaxed those starts. To find two states that a downhill path joins, one charge's structure is then given the other charge and relaxed. Each method relaxed both states at those spins, and followed each along the line through the minima, with closed shells kept unpolarised. Lower electronic states were searched for at both minima's structures, and not at the other points. The points take a looser SCF tolerance than the default, which moved a test's energy by under 0.2 meV. Where the carrier leaves its orbital on the defect, the difference of the two curves is extended as a straight line. Levels have Kumagai and Oba's correction (Phys. Rev. B 89, 195205), and count from that method's own band edges. The ions beyond the cell are added, as a second vibration that a point charge displaces, to the relaxation energies, Huang–Rhys factors, light, barriers and cross-sections. Cross-sections follow Alkauskas, Yan and Van de Walle (Phys. Rev. B 90, 075202), on each method's anharmonic curves. All take HSE06's electron–phonon coupling with the bands within 26 meV of the edge, uncorrected for the cell's charge, and a point charge's Sommerfeld factor at HSE06's harmonic mean mass. That analysis is by our own code. There is no spin–orbit coupling, dispersion term, vibrational entropy or narrowing of the gap by vibrations.", "lab_check": {"result": "This kind missed most of the marks that were set before it was compared with measurements. Only its levels passed. The figures are HSE06's, mostly for Si, Ge and GaN, and no gate oxide or silicon nitride was checked.", "levels": "Passed in HSE06 and DD-r²SCAN, and missed in the other two. 55 of 57 were found, and missed by 0.13 eV on average (10% of the gap), and by up to 0.67. DD-r²SCAN's missed by 0.13, HISS's by 0.18 and r²SCAN's by 0.28. Differences within a host missed by 0.14 eV, which is 90% of their mean size, though those over 0.2 eV had the right sign in 93% of pairs. The only three in oxides (Ga₂O₃ and ZnO) were all about 0.4 eV too shallow (34 to 71% of their depth). HSE06's gaps of GaN and AlN are 8% too narrow, and the other hybrids' 5 to 16% too wide. Oxides' gaps may be further off.", "relaxation_energies": "Missed. 20 were too large by 0.17 eV on average (53% of the measured mean), as an offset and not a factor, and the other hybrids' were larger still. In GaN about 0.07 eV of that comes from how the measured ones are defined. Changes within a host were good to 28%, and those over 0.1 eV had the right sign in 96% of pairs. Ten phonon energies were 37% too low, largely as they leave out the ions beyond the cell.", "light": "Missed. All 16 energies were too low, by 0.45 eV on average (17%; DD-r²SCAN's missed by 12% and HISS's by 11%) and by up to 1.3 in ZnO, though changes over 0.2 eV within a host all had the right sign. Ten widths in GaN were within 11% on average, but their order was unreliable.", "cross_sections": "Missed badly. 30 of 44 got a value. The 16 that release under three times their relaxation energy were off by a median factor of 10, and by up to 10⁵. The other 14 were off by a median factor of about 6,000, and by up to 10¹⁰ or more, nearly all too low, as were all 7 at attractive centres.", "barriers": "Missed. The cross-sections' own had a value for only 11, which missed by 0.02 eV on average, or as much as their size. Of the 16 classical barriers on the curves, 8 were under 0.1 eV, and the rest were 0.12 to 2.3 eV. So a high barrier or a small cross-section here doesn't show that the real capture is slow."}, "known_error": "A random sample, of 69 levels of 25 defects, was repeated in HSE06 in a cell about twice as large, at one k-point. In gaps over 2 eV the levels moved by 0.3% of the gap on average, the relaxation energies by 1.5% of their mean and the barriers by 5% of theirs. In narrower gaps those were 1.3%, 7% and 27%, the last mostly in a few cases. Cross-sections typically moved under twofold, but at worst by over 10⁵ (in Ge). By the later, fuller set of those repeats, about one in nine distances between the minima, and one in seven Huang–Rhys factors, moved by 10% or more. Searching 26 crossings in all coordinates changed their barriers by about 20% of their mean, and lowered 5 by over 0.1 eV. In a small cell, VASP's HSE06 repeated 172 sums of the two relaxation energies to 0.3% of their mean in the wider gaps, and to 0.5% in the narrower. In one more it ended in another electronic state, and was 55% higher. A barrier that rests on an extended curve is rough. Searching 61 defects again, with three times the random moves, found a lower state at 7 of their 183 stable charges (4%).", "definitions": "Q is the mass-weighted distance along the straight line from the higher charge's minimum (x = 0) to the lower's (x = 1). A charge's relaxation energy is its energy at the other's structure above its own minimum. Its phonon energy is from the cell's curvature along Q about that minimum, and its Huang–Rhys factor counts the phonons in its relaxation. A barrier on the curves is the least classical energy at which the two states meet, with the carrier at its band's edge. Tunnelling or a crossing off the line can make a real activation energy far lower, and a repulsive centre's field adds to it. Marcus's is (released − λ)²/4λ, for the mean relaxation energy λ, where the two are within twofold. A capture is inverted if it releases more than the final charge's relaxation energy. Light's energies are vertical ones, between the level and that band's edge. They're given where they lie in the gap and both charges keep the carrier on the defect, and don't show that it glows. A width is at half height, for a Gaussian. It takes one vibration along the line for all those in the cell, and so is narrower than they would give wherever soft and stiff ones both take part. A cross-section is for direct capture by many phonons alone, into one final structure, and is the coefficient over √(3kT/m), with the density-of-states mass. It leaves out capture through excited or hydrogen-like states, other vibrations, Auger capture and light, so a real one can be far larger. The carrier is taken to be in its band, though many oxides trap holes by themselves. A host's atom between the sites, with an empty site beside it, has sometimes just swung aside by about 1 Å, with its bonds whole. A small v is a vacancy.", "notes_with_values_in_HSE06_unless_they_name_another_method": ["Some of these results are doubtful; see the notes after them."], "band_gap_eV": {"HSE06": 5.59, "DD-r²SCAN": 6.65, "HISS": 6.62, "r²SCAN": 4.91}, "level_above_valence_band_eV": {"HSE06": 2.37, "DD-r²SCAN": 2.89, "HISS": 2.76, "r²SCAN": 1.93}, "distance_between_the_minima_u½Å": {"HSE06": 2.38, "DD-r²SCAN": 2.4, "HISS": 2.53, "r²SCAN": 2.16}, "longest_move_of_an_atom_Å": {"HSE06": 0.34, "DD-r²SCAN": 0.36, "HISS": 0.39, "r²SCAN": 0.29}, "part_of_each_relaxation_energy_from_ions_beyond_the_cell_eV": 0.2, "states": [{"charge": -1, "net_spin_μB": 1, "structure_in_HSE06": "One O lies between the sites, with 3 Al at 1.76 to 1.92 Å and 1 N at 2.09 Å.", "relaxation_energy_eV": {"HSE06": 0.97, "DD-r²SCAN": 1.05, "HISS": 1.17, "r²SCAN": 0.78}, "phonon_energy_meV": {"HSE06": 43, "DD-r²SCAN": 45, "HISS": 45, "r²SCAN": 40}, "Huang_Rhys_factor": {"HSE06": 20.0, "DD-r²SCAN": 21.0, "HISS": 23.0, "r²SCAN": 16.0}}, {"charge": -2, "net_spin_μB": 0, "structure_in_HSE06": "One O lies between the sites, with 3 Al at 1.79 Å and 1 N at 2.33 Å.", "relaxation_energy_eV": {"HSE06": 1.62, "DD-r²SCAN": 1.75, "HISS": 1.88, "r²SCAN": 1.39}, "phonon_energy_meV": {"HSE06": 45, "DD-r²SCAN": 47, "HISS": 47, "r²SCAN": 46}, "Huang_Rhys_factor": {"HSE06": 33.0, "DD-r²SCAN": 35.0, "HISS": 38.0, "r²SCAN": 28.0}}], "electron_capture": {"reaction": "O_N–N_i(-1) + e⁻ → O_N–N_i(-2)", "centre": "repulsive", "energy_released_eV": {"HSE06": 3.22, "DD-r²SCAN": 3.76, "HISS": 3.86, "r²SCAN": 2.98}, "Marcus's_barrier_eV": {"HSE06": 0.72, "DD-r²SCAN": 0.99, "HISS": 0.89, "r²SCAN": 0.82}, "emitted_light_eV": {"HSE06": 1.61, "DD-r²SCAN": 2.01, "HISS": 1.98, "r²SCAN": 1.58}, "its_width_at_0_K_eV": {"HSE06": 0.73, "DD-r²SCAN": 0.77, "HISS": 0.78, "r²SCAN": 0.7}, "absorbed_light_that_frees_the_carrier_eV": {"HSE06": 4.2, "DD-r²SCAN": 4.81, "HISS": 5.02, "r²SCAN": 3.76}, "doubts_on_the_cross_section": "With the coupling at O_N–N_i(-1) instead, HSE06 gives 1e-22 cm².", "direct_multiphonon_cross_section_at_300_K_cm²": {"HSE06": 3.2e-21, "DD-r²SCAN": 1.1e-22, "HISS": 2.2e-22, "r²SCAN": 2.1e-21}, "its_range_among_the_hybrids_in_decades": 1.5, "in_HSE06": {"coupling_eV_per_u½Å": 0.014, "coupling_taken_at": "O_N–N_i(-2)", "Sommerfeld_factor_at_300_K": 0.0077, "coefficient_at_300_K_cm³_per_s": 6.8e-14, "cross_section_cm²": {"150 K": 1.7e-22, "450 K": 2.5e-20}, "its_activation_energy_near_300_K_eV": 0.13}}, "hole_capture": {"reaction": "O_N–N_i(-2) + h⁺ → O_N–N_i(-1)", "centre": "attractive", "energy_released_eV": {"HSE06": 2.37, "DD-r²SCAN": 2.89, "HISS": 2.76, "r²SCAN": 1.93}, "barrier_rests_on_an_extended_curve_in": "HSE06, HISS and r²SCAN", "barrier_on_the_curves_eV": {"DD-r²SCAN": "not found, as the level stops moving"}, "Marcus's_barrier_eV": {"HSE06": 0.22, "DD-r²SCAN": 0.4, "HISS": 0.25, "r²SCAN": 0.16}, "emitted_light_eV": {"HSE06": 1.4, "DD-r²SCAN": 1.84, "HISS": 1.59, "r²SCAN": 1.14}, "its_width_at_0_K_eV": {"HSE06": 0.44, "DD-r²SCAN": 0.44, "HISS": 0.44, "r²SCAN": 0.43}, "absorbed_light_that_frees_the_carrier_eV": {"HSE06": 3.99, "DD-r²SCAN": 4.64, "HISS": 4.64, "r²SCAN": 3.32}, "doubts_on_the_cross_section": "An attractive centre often captures much faster through its hydrogen-like states.", "direct_multiphonon_cross_section_at_300_K_cm²": {"HSE06": 1.4e-20, "HISS": 4.5e-22, "r²SCAN": 4.7e-19}, "its_range_among_the_hybrids_in_decades": 1.5, "in_HSE06": {"coupling_eV_per_u½Å": 0.0058, "coupling_taken_at": "O_N–N_i(-1)", "Sommerfeld_factor_at_300_K": 32.0, "coefficient_at_300_K_cm³_per_s": 1.3e-13, "cross_section_cm²": {"150 K": 1.4e-20, "450 K": 2.6e-20}, "its_activation_energy_near_300_K_eV": 0.02}}, "agreement_between_methods": {"the_level_lies": {"in the gap's lower half": "HSE06, DD-r²SCAN, HISS and r²SCAN"}, "the_lower_barrier_on_the_curves_is": {"the electron's": "HSE06, HISS and r²SCAN"}, "the_electron's_capture_is": {"inverted": "HSE06, DD-r²SCAN, HISS and r²SCAN"}, "the_hole's_capture_is": {"inverted": "HSE06, DD-r²SCAN, HISS and r²SCAN"}, "range_of_λ_among_the_hybrids_as_percent_of_its_mean": 16}, "atoms_in_HSE06": {"orbital_that_takes_the_carrier": "By Löwdin's projections at x = 0.5 and one k-point, which can make like atoms differ, it has 42% on O1 (mostly p), 31% on N1 (mostly p) and 8% on N6 (mostly p), and 1% on the half of the atoms that is furthest from the defect.", "bonds_and_near_distances_that_change_most_Å_from_-1_to_-2": ["O1–N1 2.09 → 2.41", "Al3–O1 1.921 → 1.788", "Al1–N1 2.083 → 1.961", "Al2–N1 2.080 → 1.961", "Al1–N7 1.904 → 2.000", "Al2–N8 1.905 → 2.000", "N6–Al5 1.868 → 1.797"], "columns": "atom | place at x = 0, in Å from the defect's middle | move to x = 1, in Å | moments at x = 0 and 1, in μB | Bader charges likewise", "nearest_atoms": ["O1 | 0.00 0.00 0.00 | 0.00 -0.25 0.24 | 0.39 0.00 | -1.44 -1.77", "Al1 | 1.59 0.58 -0.47 | -0.16 -0.01 0.01 | 0.01 0.00 | 2.50 2.50", "Al2 | -1.59 0.58 -0.47 | 0.16 -0.01 0.01 | 0.01 0.00 | 2.50 2.50", "Al3 | 0.00 -1.85 -0.52 | 0.00 -0.05 0.07 | 0.01 0.00 | 2.50 2.50", "N1 | 0.00 1.68 -1.24 | 0.00 0.00 0.02 | 0.40 0.00 | -2.05 -2.46", "N2 | -1.69 0.68 1.50 | 0.00 0.05 0.03 | 0.00 0.00 | -2.45 -2.45", "N3 | 1.69 0.68 1.51 | 0.00 0.05 0.03 | 0.00 0.00 | -2.45 -2.45", "N4 | 1.70 -1.21 -1.20 | -0.03 0.00 -0.02 | 0.00 0.00 | -2.46 -2.46", "N5 | -1.69 -1.21 -1.20 | 0.03 0.00 -0.02 | 0.00 0.00 | -2.46 -2.46", "Al4 | 0.00 1.47 1.93 | 0.00 0.02 0.01 | 0.00 0.00 | 2.49 2.49", "N6 | 0.00 -2.04 1.43 | 0.00 -0.15 0.10 | 0.04 0.00 | -2.44 -2.45", "N7 | 3.11 1.54 -1.10 | -0.04 -0.01 0.01 | 0.00 0.00 | -2.48 -2.48", "N8 | -3.11 1.54 -1.10 | 0.04 -0.01 0.01 | 0.00 0.00 | -2.48 -2.48", "Al5 | 0.00 -3.83 1.97 | 0.00 -0.09 0.06 | 0.01 0.00 | 2.48 2.48"]}, "curves_in_HSE06": {"columns": "x | Q in u½Å | the cell's energy in eV above its own minimum, of O_N–N_i(-1) | of O_N–N_i(-2). Brackets mark a point that the curve leaves out, as one charge's electrons are changing their state there or before it, and a dash one that wasn't obtained.", "points": ["-1.26 | -2.99 | 2.612 | (7.475)", "-0.96 | -2.27 | 1.422 | 5.782", "-0.66 | -1.56 | 0.625 | 4.087", "-0.36 | -0.86 | 0.176 | 2.697", "0.00 | 0.00 | 0.000 | 1.416", "0.25 | 0.59 | 0.071 | 0.785", "0.50 | 1.19 | 0.255 | 0.345", "0.75 | 1.78 | 0.497 | 0.086", "1.00 | 2.38 | 0.774 | 0.000", "1.32 | 3.14 | 1.277 | 0.141", "1.66 | 3.94 | (2.055) | 0.607", "1.99 | 4.74 | – | 1.414", "2.33 | 5.54 | – | 2.622"]}, "host_crystal": {"primitive_cell_Å": ["3.1071 0.0000 0.0000", "-1.5536 2.6908 0.0000", "0.0000 0.0000 4.9789"], "supercell_matrix": [[-4, 0, 0], [1, -2, 2], [2, 5, 0]], "nearest_image_Å": 12.4, "means_over_directions_in_r²SCAN": {"optical_permittivity": 4.24, "static_permittivity": 8.23, "mean_longitudinal_optical_phonon_meV": 113}, "masses_of_one_band_and_valley_in_HSE06": {"electron": {"density_of_states": 0.3, "harmonic_mean": 0.3}, "hole": {"density_of_states": 1.6, "harmonic_mean": 0.64}}}, "notes_on_the_results": {"notes_with_values_in_HSE06_unless_they_name_another_method": ["This O_N–N_i(-1) lies 0.31 eV above the lowest that was found at that charge, and so is metastable. The level between the two charges' lowest states is at 2.68 eV from the valence band's edge.", "In O_N–N_i(-1), O has left its site.", "O_N–N_i(-1) is never the lowest charge if another defect of the same atoms counts at -2 (a negative U), by at least 0.63 eV: 0 and -2 are equal at 3.32 eV from the valence band's edge.", "In O_N–N_i(-2), O has left its site.", "In DD-r²SCAN the level stops moving along the line before it reaches the valence band. An excited state, which an extended curve may follow, or other motions could still take it there, so this doesn't show that holes are captured slowly."]}, "run_times": ["HSE06 relaxation and search for lower electronic states in our DFT code, 4 runs (161 atoms): 21 to 42 s each on one H100.", "HSE06 in our DFT code: both charges' relaxations, the points of both curves, and the searches for lower electronic states (161 atoms): 129 s on one H100.", "HSE06 relaxation of the perfect supercell, and band edges in the primitive cell, in our DFT code (160 atoms): 10 s on one H200.", "HSE06 electron–phonon couplings with the band edges in our DFT code (161 atoms): 86 s on one H100.", "DD-r²SCAN in our DFT code: both charges' relaxations, the points of both curves, and the searches for lower electronic states (161 atoms): 194 s on one H100.", "DD-r²SCAN relaxation of the perfect supercell, and band edges in the primitive cell, in our DFT code (160 atoms): 15 s on one H200.", "HISS in our DFT code: both charges' relaxations, the points of both curves, and the searches for lower electronic states (161 atoms): 225 s on one H100.", "HISS relaxation of the perfect supercell, and band edges in the primitive cell, in our DFT code (160 atoms): 26 s on one H200.", "r²SCAN in our DFT code: both charges' relaxations, the points of both curves, and the searches for lower electronic states (161 atoms): 569 s on 32 vCPUs (AMD EPYC 9755).", "r²SCAN relaxation of the perfect supercell, and band edges in the primitive cell, in our DFT code (160 atoms): 20 s on one H200."]}